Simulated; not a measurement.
{"formula": "MgNbFeIr", "space_group": "F-43m", "property": "orbital make-up of the electronic states", "method": {"name": "r²SCAN, with Löwdin's projections of the states", "program": "our DFT code", "known_error": "In our tests on 61 crystals, our DFT code and VASP agreed within 0.05 eV on a centre and 1 point on a share nine times in ten, but another choice of orbitals often changes a share by 10 to 60% of itself, and typically moves a centre by 0.1 eV, or by 0.3 for an early metal's d and 0.7 for a metal's p."}, "notes": ["Our DFT code projects the states on free atoms' orbitals, made orthogonal by Löwdin's method, and our own script averages over energy, so counts and shares are approximate.", "A shell's centre is the mean energy of the middle 80% of its filled states, over all its element's atoms, and its marks are the means around their 10% and 90% points. Its count includes its share of the bonds, so a formally empty shell has one too.", "Energies are from the Fermi level, and states are counted down to −12 eV, or −17 for Nb 4d. A shell may have gaps between its marks, so its centre is a mean and needn't be a level. Weight in a distant band can pull a mark far out, and the centre too.", "Densities of states are of both spins, and are converged to about 5%, except beside narrow peaks and in dips. Those at the Fermi level are averaged over about 0.1 eV, so beside a steep edge they take in its tail.", "The rest of the states lies in shells that aren't named, such as most elements' outer s, or in no orbital, as between the atoms. Most metals' empty p shells aren't projected on, so their neighbours' counts and shares take in part of that weight.", "These states are calculated without spin–orbit coupling, which would split Ir 5d.", "The remaining notes are on the crystal's structure and ground state.", "r²SCAN puts the magnetic metals Cr, Fe and Co too low in energy beside many of their compounds, so one that has been made can seem unstable, most of all where that element is among its competing phases.", "r²SCAN can give a metal moments that are too large, or that the real one lacks, and can choose the wrong order."], "caution": "The crystal's structure or ground state is in some doubt; see the notes after the results.", "values": {"filled_shells": {"Nb 4d": {"electrons_per_atom": 4.5, "centre_eV": -2.83, "lower_mark_eV": -5.0, "upper_mark_eV": -0.7}, "Fe 3d": {"electrons_per_atom": 6.8, "centre_eV": -2.35, "lower_mark_eV": -4.1, "upper_mark_eV": -0.5}, "Ir 5d": {"electrons_per_atom": 8.1, "centre_eV": -3.36, "lower_mark_eV": -4.8, "upper_mark_eV": -1.7}}, "states_at_the_fermi_level_per_eV_per_atom": 0.52, "mean_states_per_eV_per_atom_in_ranges_from_the_fermi_level": {"−1.5 to 0 eV": 0.84, "−0.3 to 0 eV": 0.6, "0 to 0.3 eV": 0.75, "0 to 1.5 eV": 0.51}, "shares_at_the_fermi_level_percent": {"Fe 3d": 53, "Nb 4d": 16, "Ir 5d": 14, "the rest": 18}, "states_at_the_fermi_level_per_eV_per_atom_of_its_element": {"Nb 4d": 0.34, "Fe 3d": 1.1, "Ir 5d": 0.28}}, "structure": {"cell": {"a": 6.234}, "sites": [["Mg", "4a", 0, 0, 0], ["Nb", "4b", 0.5, 0.5, 0.5], ["Fe", "4c", 0.25, 0.25, 0.25], ["Ir", "4d", 0.75, 0.75, 0.75]], "relaxed_in": "r²SCAN", "starting_structure": "a calculated one from the Alexandria database"}, "ground_state": {"method": "r²SCAN", "program": "our DFT code", "energy_above_hull_meV_per_atom": 108, "magnetic_order": "antiferromagnetic"}, "notes_on_the_results": {"notes": ["Within 1.5 eV of the Fermi level the density of states, per eV and atom and averaged over about 0.1 eV, is highest (1.23) at −1.25 eV. It stays above half of that from −1.53 to −1.02 eV, which reaches beyond those 1.5 eV. Within 1.5 eV of the Fermi level it is lowest (0.22) at +1.00 eV.", "The remaining notes are on the crystal's structure and ground state.", "In its magnetic order, a distortion strains the crystal by up to 0.7% and shifts atoms by up to 0.01 Å, which is averaged out in the structure that is given.", "The search for the ground state has two passes, and its times and messages cover both. That descent is used where it ends clearly lower. The competing phases had no such descent, so a magnetic one may have a lower state too, which would raise the crystal against it.", "The filling of the orbitals can lower the symmetry, and so split sites and k-points that would be equivalent. The space group, polarity and names of k-points here are those of the structure with any slight distortion averaged out. To within 0.01 Å, the relaxed atoms themselves have the space group Imm2."]}, "run_times": {"this_property": ["Our DFT code, r²SCAN single point with density of states (8 atoms, 384 k-points, 2,475-point k-mesh for the density of states, spin-polarised): 3.1 min on 4 vCPUs (Intel Xeon)."]}}